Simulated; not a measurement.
{"formula": "CdSnGeO5", "space_group": "C2/c", "property": "Bader charges", "method": {"name": "r²SCAN, with Bader's analysis of the density", "program": "our DFT code", "known_error": "In our tests on over 100 crystals, our DFT code's and VASP's mean charges of an element differed by 0.01 e in the median, and by about 0.3 e at most, in perchlorates, where our DFT code's match a calculation with all the electrons."}, "notes": ["A Bader charge is not an oxidation state: in a salt it's usually smaller, and in an alloy it also counts how the atoms share the space.", "Our own script averages the atoms' charges, and gives any maximum of the density on a bond between two like atoms of a non-metal or metalloid to those atoms.", "The values leave out spin–orbit coupling.", "The remaining notes are on the crystal's structure and ground state.", "The gap of an oxide of Zn, Cd, In or tetravalent Sn in r²SCAN is often half the real one."], "values": {"mean_charges_e": {"Cd": 1.39, "Sn": 2.63, "Ge": 2.46, "O": -1.3}, "mean_basin_volumes_Å3": {"Cd": 15.2, "Sn": 9.7, "Ge": 7.8, "O": 13.8}}, "structure": {"cell": {"a": 6.799, "b": 8.938, "c": 7.343, "beta": 114}, "sites": [["Cd", "4e", 0, 0.3319, 0.25], ["Sn", "4a", 0, 0, 0], ["Ge", "4e", 0, 0.6781, 0.25], ["O", "4e", 0, 0.0883, 0.25], ["O", "8f", 0.1142, 0.2096, 0.6226], ["O", "8f", 0.1783, 0.4483, 0.9204]], "relaxed_in": "r²SCAN", "starting_structure": "a calculated one from the Alexandria database"}, "ground_state": {"method": "r²SCAN", "program": "our DFT code", "energy_above_hull_meV_per_atom": 4, "magnetic_order": "none"}, "run_times": {"this_property": ["Our DFT code, r²SCAN single point with Bader charges (16 atoms, 245 k-points): 15 s on 16 vCPUs (Intel Xeon)."]}}